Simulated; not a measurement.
{"title": "Co-reactant's ligand exchange, on amorphous InGaZnO₄ with 6.9 OH per nm²: first SiCl₄ binds at O–H and loses Cl as HCl; and in this step H₂O replaces the grafted group's Cl with OH, releasing HCl", "sort": "co-reactant's ligand exchange", "process": "Steps of this sort occur in a co-reactant's half-cycle of atomic layer deposition. These molecules and this surface are one of many combinations that were calculated for comparison, and need not be a working process.", "equation": "O–SiCl₃* + H₂O → O–SiCl₂(OH)* + HCl", "notation": "A star marks what is bound to the surface. The atoms before a grafted atom count the surface's hydrogens that its ligands have taken, and it may be bonded to more.", "surface": "amorphous InGaZnO₄ with 6.9 OH per nm², carrying the product of O–H* + SiCl₄ → O–SiCl₃* + HCl. Its Si atom is bonded to one O of the face's own", "molecules": ["SiCl₄, silicon tetrachloride", "H₂O, water", "HCl, hydrogen chloride"], "series": [{"series": "on several surfaces: first SiCl₄ binds at X–H and loses Cl as HCl; and in this step H₂O replaces the grafted group's Cl with OH, releasing HCl", "what_changes": "the surface", "here": "amorphous InGaZnO₄ with 6.9 OH per nm²"}, {"series": "on amorphous InGaZnO₄ with 6.9 OH per nm²: first MCl₄ binds at O–H and loses Cl as HCl; and in this step H₂O replaces the grafted group's Cl with OH, releasing HCl", "what_changes": "the central atom M", "here": "Si"}, {"series": "on amorphous InGaZnO₄ with 6.9 OH per nm²: first SiL₄ binds at O–H and loses L as HL; and in this step H₂O replaces the grafted group's L with OH, releasing HL", "what_changes": "the ligand L", "here": "Cl"}, {"series": "on amorphous InGaZnO₄ with 6.9 OH per nm²: first a precursor of Si binds at O–H and loses Cl as HCl; and in this step H₂O replaces the grafted group's Cl with OH, releasing HCl", "what_changes": "the rest of the precursor", "here": "SiCl₄"}], "method": {"slab": "The slab was cut from a glass that the learned potential PET-MAD-S 1.6 quenched from the melt, and that r²SCAN+rVV10 relaxed to zero stress. Its lower part is held, and carries three split water molecules. That potential placed the water, and annealed the slab, and r²SCAN+rVV10 then chose among several forms. This is one patch of 1.2 nm² of one glass, whose sites differ from each other and from other patches'. For this record DFT relaxed all but the 49 held atoms of the slab's 108 (Ga₁₂In₁₂Zn₁₂SiH₁₃O₅₅Cl₃), in a periodic cell of 10.83 by 10.76 Å at 88° (1.16 nm²) that is 30 Å high.", "dft": "Plane-wave PAW DFT in our DFT code, with a cutoff of 540 eV (around which the plane waves fade out), the Γ point alone, Gaussian smearing of 0.01 eV and a dipole correction. Each gas is one molecule in a box, at the same cutoff. Structures were converged on r²SCAN+rVV10's own forces, to 0.03 eV/Å unless a doubt says otherwise, by our optimiser, in which a learned potential only chooses the next point. Each energy is then a single point with a search for lower electronic states, magnetic ones included. The values in HSE06-D3(BJ), rev-vdW-DF2, RPBE and ωB97M-V are such single points on r²SCAN+rVV10's structures, and not those methods' own minima or saddles. RPBE has no dispersion term, so can put a state that dispersion binds, as it does a large adsorbed molecule, far too high.", "search": "Paths were searched with the potential PET-MAD (PET-MAD-S 1.6, learned from r²SCAN without spin), with D3(BJ) added. From 7 choices of reacting atoms it relaxed 246 poses with the bonds half made, tried to climb from 46 of them to saddles, and drove the bonds from 52 other starts, and found 5 paths, repeats included. The choices were of these sorts: at the grafted Si, with the molecule's hydrogen going straight to the Cl; at the grafted Si, with the molecule's proton passed on by an OH bonded to one Ga and one In; at the grafted Si, with the molecule's proton passed on by an OH bonded to two Zn; at the grafted Si, with the molecule's proton passed on by an OH bonded to one Ga. A second learned potential made 164 further searches for saddles and relaxed 200 poses of the adsorbed gas. The path that is given began as the second potential's proposal. 5 of the lowest paths were then tried in DFT. Each saddle has a negative curvature in DFT, and was followed down on both sides. A lower path, or another reaction altogether, may exist. Any barrier between the gas and the path's start wasn't searched for in DFT.", "zero_point_terms": "They are harmonic, from the vibrations of 12 atoms at and around the reacting bonds, with all the others held. Each is for r²SCAN+rVV10's own states, and needn't suit a method whose value is between others.", "warnings": "The optimiser's points go through the program's interface for dynamics, which can warn of a trajectory's energy whenever the search jumps to an unrelated structure. A real change of electronic state at a given structure shows against its single point, and is then listed as a doubt."}, "known_errors": ["This sort of step missed our check against measurements. Against 4 measured apparent activation energies, of silanes with silica's OH and of water with Al–CH₃, with zero-point terms added, r²SCAN+rVV10 was off by 0.27 eV on average (31% of their mean size), and too low in 2. On the same structures the error was 0.26 eV (30%) in HSE06-D3(BJ), 0.28 eV (33%) in rev-vdW-DF2, 0.48 eV (56%) in RPBE. Of 5 differences over 0.3 eV between those cases, r²SCAN+rVV10 had the right sign in 3, and was off by 0.45 eV (55%) on average. One reference was measured in supercritical CO₂, and one is our slope through two measured rates. No barrier of a metal precursor, or on a nitride, was checked. As a rough test of energies, one molecule's ligand exchanges in r²SCAN+rVV10 released this share of a whole cycle's measured heat, which includes the film's condensation: 72% for Al₂O₃.", "In 97 random steps of this kind, searched with one potential, a second search with twice the tries found a path more than 0.1 eV lower, or one with no barrier, in 16, where barriers averaged 0.9 eV. Three slower ones hadn't ended, and neither search can find a mechanism that wasn't among its routes.", "On our structures, mostly of non-metals, VASP's single points repeated 133 of r²SCAN+rVV10's barriers to 0.008 eV on average (1% of their mean size), and 159 reaction energies to 0.012 eV (1%). A finer k-mesh moved such values by under 0.01 eV on average (under 1%), and by 0.17 eV at most.", "Energies are electronic ones, extrapolated to no smearing, with no zero-point, thermal or entropy terms and no spin–orbit coupling. They hold for this slab and coverage, and the slab's size wasn't varied for this case."], "reacting_bonds": {"site_and_mechanism": "at the grafted Si, with the molecule's proton passed on by an OH bonded to one Ga and one In", "bonds_to_form": ["Si105–O109", "H110–O76", "H104–Cl107"], "bonds_to_break": ["O109–H110", "O76–H104", "Si105–Cl107"]}, "outcome": "Three saddles were found on the path.", "values": [{"quantity": "barrier", "definition": "The energy of saddle 1 less that of the adsorbed complex. It's the path's largest rise from a minimum to a later saddle. The path itself starts 0.14 eV above the latter, and no barrier between those two was calculated.", "eV": null}, {"quantity": "saddle's energy from the gas", "definition": "The energy of saddle 1 less that of the reactants apart. It's negative where the saddle lies below the gas's level.", "eV": null}, {"quantity": "reverse barrier", "definition": "The energy of saddle 1 less that of the path's end. It's the largest such rise on the way back from the path's end.", "eV": null}, {"quantity": "adsorption energy", "definition": "The energy of the adsorbed complex less that of the reactants apart. It's negative where the gas binds, before it reacts. Only places near the reacting sites were searched.", "eV": {"r²SCAN+rVV10": -0.81, "HSE06-D3(BJ)": -0.78, "rev-vdW-DF2": -0.76, "RPBE": -0.33, "ωB97M-V": -0.73}, "agreement": "The slab's 4 methods with dispersion agree on the sign, and span 0.08 eV, or 10% of r²SCAN+rVV10's value. RPBE, without dispersion, has the same sign as r²SCAN+rVV10.", "zero_point_term_to_add_eV": {"r²SCAN+rVV10": 0.13}}, {"quantity": "reaction energy", "definition": "The energy of the products apart less that of the reactants apart. It's negative where the step releases energy. The surface after was relaxed from this path's end, and may not be in its lowest form.", "eV": {"r²SCAN+rVV10": -0.22, "HSE06-D3(BJ)": -0.14, "rev-vdW-DF2": -0.23, "RPBE": -0.3, "ωB97M-V": -0.17}, "agreement": "The slab's 4 methods with dispersion agree on the sign, and span 0.09 eV, or 41% of r²SCAN+rVV10's value. RPBE, without dispersion, has the same sign as r²SCAN+rVV10.", "zero_point_term_to_add_eV": {"r²SCAN+rVV10": -0.03}}, {"quantity": "reaction energy to the lowest product found", "definition": "The same equation's energy, to the lowest product of a separate search over sites and conformers, which a learned potential proposed and DFT relaxed. No path to that product was calculated. This case's series take this value. Its route or site, before it relaxed: at the grafted Si, with the molecule's hydrogen going straight to the Cl. In it Si105 is bonded to O66, O109, Cl106 and Cl107; O109 is bonded to H111 and Si105. It's the lower of the two in r²SCAN+rVV10, but in RPBE the product of the plain reaction energy lies lower.", "eV": {"r²SCAN+rVV10": -0.5, "HSE06-D3(BJ)": -0.42, "rev-vdW-DF2": -0.44, "RPBE": -0.25, "ωB97M-V": -0.49}, "agreement": "The slab's 4 methods with dispersion agree on the sign, and span 0.08 eV, or 16% of r²SCAN+rVV10's value. RPBE, without dispersion, has the same sign as r²SCAN+rVV10."}, {"quantity": "reaction energy before anything leaves", "definition": "The energy of the path's end less that of the reactants apart.", "eV": {"r²SCAN+rVV10": -0.58, "HSE06-D3(BJ)": -0.46, "rev-vdW-DF2": -0.51, "RPBE": -0.01, "ωB97M-V": -0.5}, "agreement": "The slab's 4 methods with dispersion agree on the sign, and span 0.12 eV, or 21% of r²SCAN+rVV10's value.", "zero_point_term_to_add_eV": {"r²SCAN+rVV10": 0.03}}, {"quantity": "desorption energy of what leaves", "definition": "The energy of the products apart less that of the path's end. It includes the surface's relaxation afterwards, and no barrier to it was searched for.", "eV": {"r²SCAN+rVV10": 0.36, "HSE06-D3(BJ)": 0.32, "rev-vdW-DF2": 0.28, "RPBE": -0.29, "ωB97M-V": 0.32}, "agreement": "The slab's 4 methods with dispersion agree on the sign, and span 0.08 eV, or 22% of r²SCAN+rVV10's value. RPBE, without dispersion, has the opposite sign to r²SCAN+rVV10.", "zero_point_term_to_add_eV": {"r²SCAN+rVV10": -0.05}}], "notes": ["Where two minima follow each other on the path, the saddle between them wasn't located. They can differ in conformation or in bonding.", "DFT's first path began with a bond already parted or formed, and the way there raised its top to +0.46 eV from the reactants apart in r²SCAN+rVV10. It then tried the proposed paths that start whole and whose saddles lay below that. That gave a path whose saddles and end reach +0.33 eV, and whose last energy, with any further reactions, is -0.17 eV. It was less sound or not clearly better, so this record gives the first. The first's last energy is -0.22 eV.", "No rate is given, since the barrier or the vibrations that were calculated don't support one."], "states": {"about": "All of these are r²SCAN+rVV10's, unless a key names another method. An atom's number is its place in the cell, and a bonded neighbour is any atom within about 1.3 times the sum of the covalent radii, which at a saddle can be a mere contact. Energies count from the surface before the step, with any arriving gas far away. An imaginary wavenumber is from DFT's curvature along a direction that the optimiser's model gave, so its size is a lower limit. Stiff vibrations are the harmonic ones above 1300 cm⁻¹, of the atoms around the reacting bonds alone. A slab's gap and edges are those of the whole thin slab at its k-points, surface states and underside included, so they aren't the material's own. Where a molecule has no bound empty level, its LUMO is a state of its box. The dipole is the whole cell's, and is positive where its positive end is on top.", "in_order": [{"state": "the surface before the step", "is": "a minimum", "lengths_Å": {"H104–Cl107": 2.7, "O76–H104": 0.97, "Si105–Cl107": 2.06}, "stiff_vibrations_per_cm": [3763], "bonded_neighbours_Å": {"O76": "H104 0.97, Ga65 1.87, In63 2.19", "H104": "O76 0.97", "Si105": "O66 1.58, Cl108 2.02, Cl106 2.05, Cl107 2.06", "Cl107": "Si105 2.06"}, "bader_charges_e": {"O76": -1.26, "H104": 0.6, "Si105": 3.12, "Cl107": -0.78}, "gap_eV": {"r²SCAN+rVV10": 1.84, "HSE06-D3(BJ)": 2.99}, "band_edges_from_the_vacuum_eV": {"r²SCAN+rVV10": {"highest_filled": -6.03, "lowest_empty": -4.18}, "HSE06-D3(BJ)": {"highest_filled": -6.86, "lowest_empty": -3.87}}, "dipole_e_Å": -0.48}, {"state": "the arriving gas", "is": "a molecule of H₂O", "lengths_Å": {"O109–H110": 0.96}, "stiff_vibrations_per_cm": [1642, 3811, 3913], "bonded_neighbours_Å": {"O109": "H110 0.96, H111 0.96", "H110": "O109 0.96"}, "bader_charges_e": {"O109": -1.13, "H110": 0.57}, "homo_lumo_gap_eV": {"r²SCAN+rVV10": 7.22, "HSE06-D3(BJ)": 7.97}}, {"state": "the adsorbed complex", "is": "a minimum off the path, the lowest that was found with the gas whole, which may lie at another site", "energy_eV": -0.81, "lengths_Å": {"O109–H110": 0.99, "O109–H104": 1.64, "H110–O97": 1.7}, "stiff_vibrations_per_cm": [1673, 2971, 3292, 3695], "bonded_neighbours_Å": {"O97": "H101 0.96, Ga83 1.83", "H104": "O76 1.01", "O109": "H111 0.97, H110 0.99", "H110": "O109 0.99"}, "bader_charges_e": {"O97": -1.26, "H104": 0.65, "O109": -1.23, "H110": 0.64, "sum over the atoms from the gas": 0.0}, "gap_eV": {"r²SCAN+rVV10": 1.82, "HSE06-D3(BJ)": 2.96}, "dipole_e_Å": -0.55}, {"state": "the path's start", "is": "a minimum", "energy_eV": -0.68, "lengths_Å": {"Si105–O109": 5.32, "H110–O76": 2.05, "H104–Cl107": 2.52, "O109–H110": 0.97, "O76–H104": 0.97, "Si105–Cl107": 2.07}}, {"state": "saddle 1", "is": "a saddle", "energy_eV": 0.45, "lengths_Å": {"Si105–O109": 1.93, "H110–O76": 1.68, "H104–Cl107": 2.37, "O109–H110": 1.0, "O76–H104": 0.97, "Si105–Cl107": 2.21}, "angles_deg": {"H110–O109–Si105": 126, "Cl107–Si105–O109": 82, "O109–H110–O76": 173, "H104–O76–H110": 85, "O76–H104–Cl107": 127, "Si105–Cl107–H104": 106}, "imaginary_wavenumber_per_cm": 65, "stiff_vibrations_per_cm": [1616, 3051, 3606, 3704], "bonded_neighbours_Å": {"O76": "H104 0.97, Ga65 1.92, In63 2.33", "H104": "O76 0.97", "Si105": "O66 1.60, O109 1.93, Cl108 2.10, Cl106 2.14, Cl107 2.21", "Cl107": "Si105 2.21", "O109": "H111 0.97, H110 1.00, Si105 1.93", "H110": "O109 1.00"}, "bader_charges_e": {"O76": -1.26, "H104": 0.59, "Si105": 3.11, "Cl107": -0.77, "O109": -1.33, "H110": 0.66}, "gap_eV": {"r²SCAN+rVV10": 1.85, "HSE06-D3(BJ)": 3.0}, "dipole_e_Å": -0.75}, {"state": "intermediate 1", "is": "a minimum", "energy_eV": 0.24, "lengths_Å": {"Si105–O109": 1.79, "H110–O76": 1.45, "H104–Cl107": 2.68, "O109–H110": 1.06, "O76–H104": 0.97, "Si105–Cl107": 2.37}}, {"state": "saddle 2", "is": "a saddle", "energy_eV": 0.24, "lengths_Å": {"Si105–O109": 1.78, "H110–O76": 1.38, "H104–Cl107": 2.71, "O109–H110": 1.09, "O76–H104": 0.97, "Si105–Cl107": 2.4}, "angles_deg": {"H110–O109–Si105": 128, "Cl107–Si105–O109": 82, "O109–H110–O76": 176, "H104–O76–H110": 95, "O76–H104–Cl107": 103, "Si105–Cl107–H104": 92}, "imaginary_wavenumber_per_cm": 30, "stiff_vibrations_per_cm": [1617, 1747, 3663, 3666], "bonded_neighbours_Å": {"O76": "H104 0.97, Ga65 1.94, In63 2.53", "H104": "O76 0.97", "Si105": "O66 1.60, O109 1.78, Cl108 2.05, Cl106 2.15, Cl107 2.40", "Cl107": "Si105 2.40", "O109": "H111 0.97, H110 1.09, Si105 1.78", "H110": "O109 1.09"}, "bader_charges_e": {"O76": -1.24, "H104": 0.59, "Si105": 3.14, "Cl107": -0.74, "O109": -1.39, "H110": 0.66}, "gap_eV": {"r²SCAN+rVV10": 1.87, "HSE06-D3(BJ)": 3.02}, "dipole_e_Å": -0.8}, {"state": "intermediate 2", "is": "a minimum", "energy_eV": -0.1, "lengths_Å": {"Si105–O109": 1.68, "H110–O76": 1.02, "H104–Cl107": 2.88, "O109–H110": 1.6, "O76–H104": 0.97, "Si105–Cl107": 3.24}, "other_bonds_since_the_reactants": "In63–O74 and Ga81–Cl107 formed, and In63–O76 parted"}, {"state": "intermediate 3", "is": "a minimum", "energy_eV": -0.31, "lengths_Å": {"Si105–O109": 1.64, "H110–O76": 1.0, "H104–Cl107": 1.93, "O109–H110": 1.73, "O76–H104": 1.02, "Si105–Cl107": 4.08}, "other_bonds_since_the_reactants": "Zn60–Cl107 formed, and O49–Zn60 and In63–O76 parted"}, {"state": "saddle 3", "is": "a saddle", "energy_eV": -0.3, "lengths_Å": {"Si105–O109": 1.64, "H110–O76": 0.99, "H104–Cl107": 1.87, "O109–H110": 1.75, "O76–H104": 1.04, "Si105–Cl107": 4.14}, "angles_deg": {"H110–O109–Si105": 137, "Cl107–Si105–O109": 66, "O109–H110–O76": 150, "H104–O76–H110": 101, "O76–H104–Cl107": 155, "Si105–Cl107–H104": 71}, "imaginary_wavenumber_per_cm": 34, "stiff_vibrations_per_cm": [1633, 2476, 3129, 3266], "bonded_neighbours_Å": {"O76": "H110 0.99, H104 1.04, Ga65 1.95", "H104": "O76 1.04", "Si105": "O66 1.58, O109 1.64, Cl108 2.02, Cl106 2.08", "Cl107": "Zn60 2.61", "O109": "H111 0.99, Si105 1.64", "H110": "O76 0.99"}, "bader_charges_e": {"O76": -1.25, "H104": 0.61, "Si105": 3.2, "Cl107": -0.72, "O109": -1.48, "H110": 0.65}, "gap_eV": {"r²SCAN+rVV10": 1.66, "HSE06-D3(BJ)": 2.82}, "dipole_e_Å": -0.73, "other_bonds_since_the_reactants": "Zn60–Cl107 formed, and O49–Zn60 and In63–O76 parted"}, {"state": "the path's end", "is": "a minimum", "energy_eV": -0.58, "lengths_Å": {"Si105–O109": 1.63, "H110–O76": 0.97, "H104–Cl107": 1.3, "O109–H110": 2.03, "O76–H104": 1.89, "Si105–Cl107": 3.8}, "stiff_vibrations_per_cm": [2645, 3217, 3627], "bonded_neighbours_Å": {"O76": "H110 0.97, Ga65 1.88, In63 2.25", "H104": "Cl107 1.30", "Si105": "O66 1.58, O109 1.63, Cl108 2.02, Cl106 2.09", "Cl107": "H104 1.30", "O109": "H111 0.99, Si105 1.63", "H110": "O76 0.97"}, "bader_charges_e": {"O76": -1.27, "H104": 0.35, "Si105": 3.2, "Cl107": -0.37, "O109": -1.49, "H110": 0.63}, "gap_eV": {"r²SCAN+rVV10": 1.83, "HSE06-D3(BJ)": 2.98}, "dipole_e_Å": -0.76}, {"state": "the surface after the step", "is": "a minimum", "lengths_Å": {"Si105–O109": 1.63, "H110–O76": 0.97, "O109–H110": 2.0}, "stiff_vibrations_per_cm": [3227, 3671], "bonded_neighbours_Å": {"O76": "H110 0.97, Ga65 1.86, In63 2.19", "Si105": "O66 1.59, O109 1.63, Cl108 2.02, Cl106 2.08", "O109": "H111 0.99, Si105 1.63", "H110": "O76 0.97"}, "bader_charges_e": {"O76": -1.28, "Si105": 3.2, "O109": -1.49, "H110": 0.63}, "gap_eV": {"r²SCAN+rVV10": 1.84, "HSE06-D3(BJ)": 2.98}, "band_edges_from_the_vacuum_eV": {"r²SCAN+rVV10": {"highest_filled": -6.36, "lowest_empty": -4.52}, "HSE06-D3(BJ)": {"highest_filled": -7.19, "lowest_empty": -4.21}}, "dipole_e_Å": -0.69}, {"state": "the leaving gas", "is": "a molecule of HCl", "lengths_Å": {"H104–Cl107": 1.28}, "stiff_vibrations_per_cm": [2971], "bonded_neighbours_Å": {"H104": "Cl107 1.28", "Cl107": "H104 1.28"}, "bader_charges_e": {"H104": 0.29, "Cl107": -0.29}, "homo_lumo_gap_eV": {"r²SCAN+rVV10": 7.77, "HSE06-D3(BJ)": 8.29}}]}, "structures": {"about": "Positions in Å of the reacting groups and the atoms that hold them, with the vacuum along +z. The slab is periodic in its plane, so two bonded atoms may be printed a cell apart. The minima and saddles are r²SCAN+rVV10's.", "the path's start": "Zn60 4.11 8.61 14.17; In63 1.43 2.56 16.08; Ga65 4.72 3.24 14.76; O66 7.49 5.84 18.01; O76 3.58 3.12 16.25; H104 3.66 3.89 16.82; Si105 5.93 5.80 18.27; Cl106 5.37 3.96 18.98; Cl107 4.92 6.05 16.48; Cl108 5.29 7.20 19.58; O109 4.12 0.80 17.97; H110 4.26 1.62 17.49; H111 3.18 0.61 17.83", "saddle 1": "Zn60 4.11 8.62 14.20; In63 1.40 2.55 16.09; Ga65 4.74 3.26 14.73; O66 7.59 5.43 17.92; O76 3.60 3.31 16.27; H104 3.40 4.25 16.39; Si105 6.10 5.58 18.48; Cl106 6.15 4.80 20.47; Cl107 4.95 6.02 16.64; Cl108 5.79 7.53 19.15; O109 5.46 3.79 18.12; H110 4.74 3.55 17.46; H111 5.37 3.29 18.95", "saddle 2": "Zn60 4.10 8.60 14.18; In63 1.27 2.52 16.10; Ga65 4.78 3.32 14.74; O66 7.66 5.60 18.16; O76 3.63 3.39 16.30; H104 3.31 4.30 16.33; Si105 6.13 5.26 18.48; Cl106 6.50 4.38 20.41; Cl107 5.60 5.75 16.19; Cl108 4.78 6.69 19.08; O109 5.34 3.72 18.06; H110 4.57 3.55 17.31; H111 5.25 3.18 18.86", "saddle 3": "Zn60 4.06 8.26 14.42; In63 1.05 2.54 16.14; Ga65 4.74 3.29 14.62; O66 7.43 5.57 17.93; O76 3.81 3.54 16.32; H104 3.83 4.58 16.34; Si105 7.09 4.15 18.53; Cl106 8.85 3.04 18.68; Cl107 4.57 6.26 16.02; Cl108 6.26 4.30 20.36; O109 6.09 3.21 17.65; H110 4.44 3.31 17.05; H111 6.40 3.00 16.73", "the path's end": "Zn60 4.07 8.61 14.21; In63 1.48 2.59 16.10; Ga65 4.71 3.25 14.71; O66 7.45 5.59 17.90; O76 3.63 3.24 16.25; H104 3.80 5.09 16.65; Si105 7.10 4.17 18.52; Cl106 8.86 3.06 18.65; Cl107 4.38 6.23 16.85; Cl108 6.32 4.36 20.37; O109 6.07 3.23 17.68; H110 4.15 3.05 17.05; H111 6.37 3.01 16.76"}, "run_times": ["search for the lowest product with the learned potential PET-MAD and D3(BJ), 2 runs (110 to 111 atoms): 424 to 506 s each on 16 vCPUs (AMD EPYC).", "first guesses at the step's saddles with the learned potential PET-MAD and D3(BJ), 2 runs (110 to 111 atoms): 445 to 462 s each on 16 vCPUs (AMD EPYC).", "relaxations with a learned potential, and not DFT, 3 runs (108 to 111 atoms): 38 to 54 s each on one shared H100.", "checks of the proposed structures with the learned potential PET-MAD and D3(BJ), 3 runs (110 to 111 atoms): 25 to 360 s each on 8 vCPUs (AMD EPYC).", "r²SCAN+rVV10 relaxation in our DFT code, with the learned potential PET-MAD choosing the steps, 27 runs (105 to 111 atoms): 36 to 166 s each on 16 vCPUs (AMD EPYC, Intel Xeon).", "r²SCAN+rVV10 single point in our DFT code, with a search for lower electronic states, 42 runs (105 to 111 atoms): 46 to 168 s each on 16 vCPUs (AMD EPYC, AMD EPYC 9755, Intel Xeon, Intel Xeon 6975P-C).", "r²SCAN+rVV10 relaxation of a molecule in our DFT code, with the learned potential PET-MAD choosing the steps, 4 runs (2 to 5 atoms): 12 to 67 s each on 8 vCPUs (AMD EPYC, Intel Xeon).", "r²SCAN+rVV10 single point of a molecule in our DFT code, with a search for lower electronic states, 4 runs (2 to 5 atoms): 15 to 21 s each on 8 vCPUs (AMD EPYC, AMD EPYC 9755).", "search for the step's paths with the learned potential PET-MAD and D3(BJ) (111 atoms): 20,240 s on 16 vCPUs (AMD EPYC).", "searches for saddles and their ends with a learned potential, and not DFT, 3 runs (111 atoms): 50 to 862 s each on one shared H100.", "turning groups about their bonds, with no energies: 3 s on 4 vCPUs (AMD EPYC).", "r²SCAN+rVV10 search for saddles and their ends in our DFT code, with the learned potential PET-MAD choosing the steps, 3 runs (111 atoms): 864 to 3,384 s each on 16 vCPUs (AMD EPYC, Intel Xeon).", "rev-vdW-DF2 single point in our DFT code, with a search for lower electronic states, 4 runs (108 to 109 atoms): 57 to 120 s each on 16 vCPUs (AMD EPYC, AMD EPYC 9755, Intel Xeon).", "RPBE single point in our DFT code, with a search for lower electronic states, 4 runs (108 to 109 atoms): 26 to 50 s each on 16 vCPUs (AMD EPYC, AMD EPYC 9755).", "HSE06-D3(BJ) single point in our DFT code, with a search for lower electronic states, 4 runs (108 to 109 atoms): 15 to 26 s each on one H100.", "ωB97M-V single point in our DFT code, with a search for lower electronic states, 4 runs (108 to 109 atoms): 25 to 43 s each on one H100.", "rev-vdW-DF2 single point of a molecule in our DFT code, with a search for lower electronic states, 3 runs (2 to 3 atoms): 9 to 21 s each on 8 vCPUs (AMD EPYC).", "RPBE single point of a molecule in our DFT code, with a search for lower electronic states, 3 runs (2 to 3 atoms): 5 to 6 s each on 8 vCPUs (AMD EPYC, AMD EPYC 9755).", "HSE06-D3(BJ) single point of a molecule in our DFT code, with a search for lower electronic states, 3 runs (2 to 3 atoms): 8 to 22 s each on 8 vCPUs (AMD EPYC).", "ωB97M-V single point of a molecule in our DFT code, with a search for lower electronic states, 3 runs (2 to 3 atoms): 28 to 50 s each on 8 vCPUs (AMD EPYC, AMD EPYC 9755).", "rev-vdW-DF2 single points on 6 structures in our DFT code, with a search for lower electronic states (111 atoms): 255 s on 16 vCPUs (AMD EPYC).", "RPBE single points on 6 structures in our DFT code, with a search for lower electronic states (111 atoms): 292 s on 16 vCPUs (Intel Xeon 6975P-C).", "HSE06-D3(BJ) single points on 6 structures in our DFT code, with a search for lower electronic states (111 atoms): 87 s on one H100.", "ωB97M-V single points on 6 structures in our DFT code, with a search for lower electronic states (111 atoms): 171 s on one H100.", "r²SCAN+rVV10 force constants by finite differences in our DFT code, 13 runs (108 to 111 atoms): 552 to 1,915 s each on 16 vCPUs (AMD EPYC, AMD EPYC 9755, Intel Xeon).", "r²SCAN+rVV10 force constants by finite differences in our DFT code, 3 runs (2 to 3 atoms): 20 to 36 s each on 8 vCPUs (AMD EPYC, AMD EPYC 9755).", "rev-vdW-DF2 single points on 5 structures in our DFT code, with a search for lower electronic states (111 atoms): 499 s on 16 vCPUs (Intel Xeon).", "RPBE single points on 5 structures in our DFT code, with a search for lower electronic states (111 atoms): 386 s on 16 vCPUs (Intel Xeon).", "HSE06-D3(BJ) single points on 5 structures in our DFT code, with a search for lower electronic states (111 atoms): 92 s on one H100.", "ωB97M-V single points on 5 structures in our DFT code, with a search for lower electronic states (111 atoms): 122 s on one H100."]}